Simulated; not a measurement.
{"formula": "Ge2SbS3", "space_group": "P2_1/m", "property": "phonon spectrum", "method": {"name": "harmonic phonons by finite displacements in r²SCAN+rVV10", "program": "The DFT code for the forces and phonopy 4.13 for the interpolation, with our own scripts for the force constants and sums", "known_error": "In our tests on crystals that r²SCAN makes metals without moments, the entropy at 298 K was typically 2% from the measured one and at worst 13% too low (13 crystals), the highest optical frequency at Γ, without any longitudinal shift, typically 4% and at worst 14% (14), and the zone's boundary wasn't tested."}, "notes": ["The force constants are from frozen waves at 8 distinct wavevectors, on a superlattice that is at least 7 Å across. The softest waves were calculated again with more k-points.", "The electrons are smeared by 0.15 eV, which weakens any anomaly that comes from the Fermi surface.", "The sums over the modes are given whether or not the crystal survives to each temperature, and leave out anharmonicity, thermal expansion and the electrons' part.", "The k-points can move a metal's low modes far: in our tests a denser mesh raised one by half in one metal, and made a large imaginary one real in another.", "An instability that the Fermi surface causes between the calculated wavevectors could be missed, as could a weak one to a uniform strain.", "The Debye temperature is that of a Debye spectrum with the same mean frequency, and can lie far from the usual one, which rests on the sound waves.", "Wavevectors q are in the reciprocal axes of the conventional cell.", "The values leave out spin–orbit coupling."], "caution": "Some of these results are doubtful; see the notes after them.", "structure": {"cell": {"a": 7.527, "b": 3.557, "c": 10.541, "beta": 89.38}, "sites": [["Ge", "2e", 0.0119, 0.25, 0.3651], ["Ge", "2e", 0.3509, 0.25, 0.0454], ["Sb", "2e", 0.2534, 0.25, 0.7843], ["S", "2e", 0.522, 0.25, 0.2599], ["S", "2e", 0.8292, 0.25, 0.8974], ["S", "2e", 0.8137, 0.25, 0.5449]], "relaxed_in": "r²SCAN+rVV10", "starting_structure": "a calculated one from the Alexandria database"}, "values": {"has_imaginary_modes": false, "highest_frequency_cm-1": 363, "optical_frequencies_at_gamma_cm-1": [36, 47, 56, 57, 62, 66, 72, 88, 94, 97, 109, 110, 111, 117, 137, 149, 157, 170, 171, 217, 221, 252, 258, 260, 262, 284, 288, 316, 319, 327, 328, 346, 363], "frequencies_at_zone_boundary_cm-1": {"q = (1/2, 0, 1/2)": [18, 25, 35, 36, 57, 57, 59, 60, 65, 69, 85, 88, 100, 109, 109, 113, 123, 133, 153, 158, 167, 173, 216, 221, 252, 257, 257, 260, 285, 287, 314, 319, 330, 330, 355, 357], "q = (0, 0, 1/2)": [26, 29, 32, 36, 36, 37, 52, 65, 66, 78, 83, 92, 105, 109, 113, 114, 117, 135, 150, 162, 164, 178, 217, 222, 253, 257, 260, 260, 284, 288, 316, 319, 327, 329, 347, 363], "q = (1/2, 0, 0)": [27, 37, 37, 40, 44, 52, 52, 61, 62, 76, 85, 85, 103, 108, 109, 115, 119, 132, 154, 165, 168, 169, 216, 221, 253, 257, 258, 260, 285, 287, 316, 319, 328, 333, 354, 358], "q = (0, 1/2, 0)": [52, 52, 73, 73, 79, 79, 99, 99, 115, 115, 119, 119, 136, 136, 142, 142, 146, 146, 161, 161, 165, 165, 233, 233, 262, 262, 286, 286, 296, 296, 300, 300, 309, 309, 319, 319], "q = (0, 1/2, 1/2)": [53, 53, 74, 74, 76, 76, 97, 97, 118, 118, 119, 119, 136, 136, 142, 142, 150, 150, 158, 158, 166, 166, 232, 232, 262, 262, 287, 287, 299, 299, 301, 301, 307, 307, 319, 319], "q = (1/2, 1/2, 0)": [56, 56, 74, 74, 76, 76, 98, 98, 113, 113, 119, 119, 136, 136, 144, 144, 150, 150, 157, 157, 167, 167, 231, 231, 262, 262, 287, 287, 293, 293, 303, 303, 310, 310, 319, 319], "q = (1/2, 1/2, 1/2)": [57, 57, 71, 71, 78, 78, 93, 93, 115, 115, 121, 121, 137, 137, 142, 142, 148, 148, 162, 162, 163, 163, 233, 233, 262, 262, 285, 285, 294, 294, 303, 303, 311, 311, 318, 318]}, "dispersion_cm-1": {"(ζ, 0, 0)": {"ζ = 0": [0, 0, 0, 36, 47, 56, 57, 62, 66, 72, 88, 94, 97, 109, 110, 111, 117, 137, 149, 157, 170, 171, 217, 221, 252, 258, 260, 262, 284, 288, 316, 319, 327, 328, 346, 363], "ζ = 1/4*": [21, 24, 28, 33, 49, 50, 57, 63, 66, 70, 87, 88, 102, 109, 109, 112, 119, 134, 151, 160, 169, 171, 217, 221, 252, 257, 260, 261, 284, 288, 316, 320, 327, 331, 349, 362], "ζ = 1/2": [27, 37, 37, 40, 44, 52, 52, 61, 62, 76, 85, 85, 103, 108, 109, 115, 119, 132, 154, 165, 168, 169, 216, 221, 253, 257, 258, 260, 285, 287, 316, 319, 328, 333, 354, 358]}, "(0, ζ, 0)": {"ζ = 0": [0, 0, 0, 36, 47, 56, 57, 62, 66, 72, 88, 94, 97, 109, 110, 111, 117, 137, 149, 157, 170, 171, 217, 221, 252, 258, 260, 262, 284, 288, 316, 319, 327, 328, 346, 363], "ζ = 1/4*": [24, 34, 43, 54, 57, 62, 78, 84, 95, 96, 108, 111, 116, 128, 132, 132, 140, 152, 156, 157, 158, 166, 233, 240, 248, 265, 280, 282, 296, 298, 300, 308, 309, 311, 328, 336], "ζ = 1/2": [52, 52, 73, 73, 79, 79, 99, 99, 115, 115, 119, 119, 136, 136, 142, 142, 146, 146, 161, 161, 165, 165, 233, 233, 262, 262, 286, 286, 296, 296, 300, 300, 309, 309, 319, 319]}, "(0, 0, ζ)": {"ζ = 0": [0, 0, 0, 36, 47, 56, 57, 62, 66, 72, 88, 94, 97, 109, 110, 111, 117, 137, 149, 157, 170, 171, 217, 221, 252, 258, 260, 262, 284, 288, 316, 319, 327, 328, 346, 363], "ζ = 1/4*": [16, 17, 22, 36, 41, 47, 59, 65, 66, 72, 86, 92, 102, 109, 111, 113, 117, 136, 149, 160, 166, 176, 217, 221, 252, 258, 260, 261, 284, 288, 316, 319, 327, 329, 346, 363], "ζ = 1/2": [26, 29, 32, 36, 36, 37, 52, 65, 66, 78, 83, 92, 105, 109, 113, 114, 117, 135, 150, 162, 164, 178, 217, 222, 253, 257, 260, 260, 284, 288, 316, 319, 327, 329, 347, 363]}}, "density_of_states": {"bin_width_cm-1": 20, "percent_of_modes": [1, 4, 8, 8, 7, 9, 8, 10, 7, 0, 0, 5, 4, 5, 9, 10, 4, 2, 0]}, "mean_frequency_cm-1": 175, "mean_frequency_by_element_cm-1": {"Ge": 140, "Sb": 106, "S": 222}, "debye_temperature_of_the_mean_frequency_K": 337, "widest_gap_cm-1": 38, "branch_groups": [{"branches": 22, "range_cm-1": [0, 178], "kinetic_energy_percent": {"Ge": 44, "S": 31, "Sb": 25}}, {"branches": 2, "range_cm-1": [216, 240], "kinetic_energy_percent": {"S": 81, "Ge": 19}}, {"branches": 12, "range_cm-1": [247, 363], "kinetic_energy_percent": {"S": 79, "Ge": 16}}], "zero_point_energy_meV_per_atom": 32.6, "vibrational_free_energy_meV_per_atom": {"50 K": 32, "100 K": 27, "200 K": 6, "298 K": -25, "600 K": -164, "1000 K": -407}, "vibrational_entropy_J_per_K_mol_atoms": {"50 K": 5.2, "100 K": 13.2, "200 K": 26.1, "298 K": 35.0, "600 K": 51.8, "1000 K": 64.4}, "isochoric_heat_capacity_J_per_K_mol_atoms": {"50 K": 8.1, "100 K": 15.3, "200 K": 21.3, "298 K": 23.1, "600 K": 24.5, "1000 K": 24.8}, "isochoric_specific_heat_at_298_K_J_per_g_K": 0.382, "mean_on_site_force_constant_N_per_m": {"Ge": 114, "Sb": 119, "S": 109}, "rms_displacement_along_one_axis_at_298_K_Å": null, "rms_displacement_along_one_axis_at_0_K_Å": null, "rms_displacement_by_axis_at_298_K_Å": null}, "ground_state": {"method": "r²SCAN+rVV10", "program": "dft", "energy_above_hull_meV_per_atom": 120, "magnetic_order": "none"}, "notes_on_the_results": {"notes": ["No mode is imaginary at the wavevectors that were calculated. Between them the interpolation dips to 5i cm⁻¹ in a few modes, which is probably its own error.", "The zone's boundary is listed only where a wave doubles the cell. The softest mode there has 50% of its kinetic energy on Ge, 28% on S and 22% on Sb.", "The displacements are unsettled and may be far off, and the sums at 50 to 200 K are less sure than the rest, since they rest on the longest waves, which the interpolation makes too soft.", "The dispersion's lines are in the reciprocal axes of the conventional cell, and run from Γ up to the wave that doubles the primitive cell. A point with * is interpolated, which is least sure for the lowest branches, and can make a real mode imaginary. On a superlattice under 10 Å across, a low mode with * can be off by half or more, as one was in our test of HfVGe. Here the interpolation may well make the lowest modes too soft."]}, "run_times": {"this_property": ["r²SCAN+rVV10 single point, 134 runs: from 12 s (12 atoms, 192 k-points) to 2.3 min (24 atoms, 240 k-points) on 16 vCPUs (AMD EPYC), summing to 2.2 h.", "phonopy, phonon spectrum and thermal properties from given force constants (12 atoms): 2 s on 4 vCPUs (AMD EPYC).", "phonopy, phonon density of states from given force constants (12 atoms): 2 s on 4 vCPUs (AMD EPYC).", "phonopy, phonon dispersion from given force constants (12 atoms): 1 s on 4 vCPUs (AMD EPYC).", "Together these used 35 vCPU-hours."]}}